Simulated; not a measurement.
{"series": "CH3CHCHCH2* → CH2CHCHCH2* + H*, on the clean faces of conductors", "what_changes": "the face", "about": "These values are gathered from the members' own records, and the series may have further members that aren't given here. A pair of members is compared in the methods that have both. The methods disagree on it if two put it in opposite orders, each by more than any stated margin, and it's otherwise too close to tell if one is within that margin. Signs are counted likewise. A percentage is null where the mean size is within the margin. Agreement between methods doesn't show that they're right.", "quantities": [{"quantity": "the reaction's energy, in eV", "methods_and_checks": ["Plane-wave PAW DFT. rev-vdW-DF2 made the structures and vibrations, from starts that learned potentials proposed, and r²SCAN+rVV10, optB88-vdW and RPBE are single points on those structures. optB88-vdW is close kin to rev-vdW-DF2, so their agreement shows little, and RPBE has no dispersion, so it binds large fragments too weakly. A star marks what is adsorbed. Each fragment is alone in its cell on a clean face, where a film that grows is crowded and rough. Energies are electronic, with no zero-point energy unless they say so. Against 9 binding energies of H, O and small molecules on Ru, Rh and Ir, derived from measurements, the mean absolute error was 0.33 eV (29% of the mean size) in rev-vdW-DF2, 0.49 (43%) in r²SCAN+rVV10, 0.33 (29%) in optB88-vdW and 0.29 (25%) in RPBE. In rev-vdW-DF2, all of them were too strong. RPBE's error is mostly that of NH₃ and two alkanes, which it binds too weakly or not at all. In rev-vdW-DF2, 7 differences between them of over 0.2 eV (0.61 on average) were 25% off, and 100% had the right sign. So rev-vdW-DF2 missed our pass mark (0.2 eV and 25%, with differences under 50% off and 85% right in sign). Trends between faces are barely tested. No measured case had a halogen, a precursor or a large ligand, or was on Mo or a compound."], "members": [{"member": "Ir(100)", "rev-vdW-DF2": -0.65, "r²SCAN+rVV10": -0.76, "optB88-vdW": -0.57, "RPBE": -0.45}, {"member": "Ir(111)", "rev-vdW-DF2": -0.22, "r²SCAN+rVV10": -0.29, "optB88-vdW": -0.15, "RPBE": 0.0}, {"member": "Ir(211)", "rev-vdW-DF2": -0.64, "r²SCAN+rVV10": -0.71, "optB88-vdW": -0.56, "RPBE": -0.49}, {"member": "Mo(110)", "rev-vdW-DF2": -0.53, "r²SCAN+rVV10": -0.6, "optB88-vdW": -0.47, "RPBE": -0.4}, {"member": "Rh(100)", "rev-vdW-DF2": -0.43, "r²SCAN+rVV10": -0.51, "optB88-vdW": -0.37, "RPBE": -0.22}, {"member": "Rh(111)", "rev-vdW-DF2": -0.21, "r²SCAN+rVV10": -0.31, "optB88-vdW": -0.12, "RPBE": -0.04}, {"member": "Rh(211)", "rev-vdW-DF2": -0.36, "r²SCAN+rVV10": -0.46, "optB88-vdW": -0.29, "RPBE": -0.22}, {"member": "Ru(0001)", "rev-vdW-DF2": -0.45, "r²SCAN+rVV10": -0.55, "optB88-vdW": -0.29, "RPBE": -0.21}, {"member": "Ru(10-11)", "rev-vdW-DF2": -0.47, "r²SCAN+rVV10": -0.57, "optB88-vdW": -0.35, "RPBE": -0.25}, {"member": "Ru(10-15)", "rev-vdW-DF2": -0.58, "r²SCAN+rVV10": -0.68, "optB88-vdW": -0.51, "RPBE": -0.44}], "agreement": {"margin": 0.05, "all methods but RPBE": {"on_each_member's_sign": {"agree": 10, "disagree": 0}, "on_each_pair's_order": {"agree": 34, "disagree": 0, "too_close_to_tell": 11}}, "all methods": {"on_each_member's_sign": {"agree": 8, "disagree": 0, "too_close_to_tell": 2}, "on_each_pair's_order": {"agree": 31, "disagree": 0, "too_close_to_tell": 14}}, "r²SCAN+rVV10 against rev-vdW-DF2": {"on_each_member's_sign": {"agree": 10, "disagree": 0}, "on_each_pair's_order": {"agree": 35, "disagree": 0, "too_close_to_tell": 10}, "mean_difference": -0.09, "mean_absolute_difference_as_percent_of_the_mean_size": 19.8, "mean_absolute_difference_in_changes_between_members_as_percent_of_their_mean_size": 9.4}, "optB88-vdW against rev-vdW-DF2": {"on_each_member's_sign": {"agree": 10, "disagree": 0}, "on_each_pair's_order": {"agree": 37, "disagree": 0, "too_close_to_tell": 8}, "mean_difference": 0.086, "mean_absolute_difference_as_percent_of_the_mean_size": 18.9, "mean_absolute_difference_in_changes_between_members_as_percent_of_their_mean_size": 17.5}, "RPBE against rev-vdW-DF2": {"on_each_member's_sign": {"agree": 8, "disagree": 0, "too_close_to_tell": 2}, "on_each_pair's_order": {"agree": 33, "disagree": 0, "too_close_to_tell": 12}, "mean_difference": 0.182, "mean_absolute_difference_as_percent_of_the_mean_size": 40.1, "mean_absolute_difference_in_changes_between_members_as_percent_of_their_mean_size": 26.0}}}, {"quantity": "the barrier, as the rise from the reactants to the highest of them, the top and the products, in eV", "methods_and_checks": ["Plane-wave PAW DFT. rev-vdW-DF2 made the structures and vibrations, from starts that learned potentials proposed, and r²SCAN+rVV10, optB88-vdW and RPBE are single points on those structures. optB88-vdW is close kin to rev-vdW-DF2, so their agreement shows little, and RPBE has no dispersion, so it binds large fragments too weakly. A star marks what is adsorbed. Each fragment is alone in its cell on a clean face, where a film that grows is crowded and rough. Energies are electronic, with no zero-point energy unless they say so. Against 15 barriers of small molecules on Ru, Rh, Ir and NiAl, derived from measurements (three are those of functionals that match molecular beams, one of them RPBE), the mean absolute error was 0.41 eV (46% of the mean size) in rev-vdW-DF2, 0.50 (55%) in r²SCAN+rVV10, 0.35 (39%) in optB88-vdW and 0.16 (18%) in RPBE. On average rev-vdW-DF2 put the 7 from the gas 0.56 eV (77%) too low, the 5 splittings on the surface 0.29 eV (31%) too low and the 3 recombinations 0.28 eV (22%) too high. In rev-vdW-DF2, 29 differences between them of over 0.2 eV (0.87 on average) were 58% off, and 86% had the right sign. So rev-vdW-DF2 missed our pass mark (0.2 eV and 25%, with differences under 50% off and 85% right in sign). RPBE met it. Trends between faces are barely tested. No measured case had a halogen, a precursor or a large ligand, or was on Mo or a silicide."], "members": [{"member": "Ir(100)", "rev-vdW-DF2": 0.36, "r²SCAN+rVV10": 0.32, "optB88-vdW": 0.46, "RPBE": 0.53}, {"member": "Ir(111)", "rev-vdW-DF2": 0.55, "r²SCAN+rVV10": 0.55, "optB88-vdW": 0.67, "RPBE": 0.77}, {"member": "Ir(211)", "rev-vdW-DF2": 0.38, "r²SCAN+rVV10": 0.36, "optB88-vdW": 0.45, "RPBE": 0.48}, {"member": "Mo(110)", "rev-vdW-DF2": 0.32, "r²SCAN+rVV10": 0.33, "optB88-vdW": 0.36, "RPBE": 0.34}, {"member": "Rh(100)", "rev-vdW-DF2": 0.28, "r²SCAN+rVV10": 0.25, "optB88-vdW": 0.38, "RPBE": 0.46}, {"member": "Rh(111)", "rev-vdW-DF2": 0.53, "r²SCAN+rVV10": 0.49, "optB88-vdW": 0.63, "RPBE": 0.66}, {"member": "Rh(211)", "rev-vdW-DF2": 0.23, "r²SCAN+rVV10": 0.19, "optB88-vdW": 0.32, "RPBE": 0.32}, {"member": "Ru(0001)", "rev-vdW-DF2": 0.25, "r²SCAN+rVV10": 0.21, "optB88-vdW": 0.43, "RPBE": 0.47}, {"member": "Ru(10-11)", "rev-vdW-DF2": 0.29, "r²SCAN+rVV10": 0.28, "optB88-vdW": 0.38, "RPBE": 0.44}, {"member": "Ru(10-15)", "rev-vdW-DF2": 0.06, "r²SCAN+rVV10": 0.02, "optB88-vdW": 0.18, "RPBE": 0.19}], "agreement": {"margin": 0.05, "all methods but RPBE": {"on_each_member's_sign": {"agree": 9, "disagree": 0, "too_close_to_tell": 1}, "on_each_pair's_order": {"agree": 29, "disagree": 1, "too_close_to_tell": 15}}, "all methods": {"on_each_member's_sign": {"agree": 9, "disagree": 0, "too_close_to_tell": 1}, "on_each_pair's_order": {"agree": 27, "disagree": 2, "too_close_to_tell": 16}}, "r²SCAN+rVV10 against rev-vdW-DF2": {"on_each_member's_sign": {"agree": 9, "disagree": 0, "too_close_to_tell": 1}, "on_each_pair's_order": {"agree": 33, "disagree": 0, "too_close_to_tell": 12}, "mean_difference": -0.025, "mean_absolute_difference_as_percent_of_the_mean_size": 8.3, "mean_absolute_difference_in_changes_between_members_as_percent_of_their_mean_size": 12.8}, "optB88-vdW against rev-vdW-DF2": {"on_each_member's_sign": {"agree": 10, "disagree": 0}, "on_each_pair's_order": {"agree": 31, "disagree": 1, "too_close_to_tell": 13}, "mean_difference": 0.101, "mean_absolute_difference_as_percent_of_the_mean_size": 31.1, "mean_absolute_difference_in_changes_between_members_as_percent_of_their_mean_size": 24.1}, "RPBE against rev-vdW-DF2": {"on_each_member's_sign": {"agree": 10, "disagree": 0}, "on_each_pair's_order": {"agree": 30, "disagree": 1, "too_close_to_tell": 14}, "mean_difference": 0.141, "mean_absolute_difference_as_percent_of_the_mean_size": 43.4, "mean_absolute_difference_in_changes_between_members_as_percent_of_their_mean_size": 43.7}}}]}